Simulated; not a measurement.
{"formula": "Mg2ZnWO6", "space_group": "R3", "property": "band gap under pressure", "method": {"name": "r²SCAN, from cells of slightly less and more volume with the shape and atoms relaxed, at 0 K", "program": "dft", "known_error": "In our tests of r²SCAN on nine mostly stiff crystals without moments, the gap's dE/d ln V was on average 1.0 eV from the measured one and its dE/dP 7 meV per GPa, though a soft crystal's error per GPa can be many times that."}, "notes": ["The slopes leave out spin–orbit coupling, which can change them.", "The remaining notes are on the crystal's structure and ground state.", "In a wide-gap oxide of Ti, V, Nb, Ta, Mo or W, the gap in r²SCAN is typically 0 to 15% below the measured edge of absorption, by our tests."], "caution": "Some of these results are doubtful; see the notes after them.", "values": {"gap_slope_with_pressure_meV_per_GPa": 1.2, "gap_slope_with_log_volume_eV": -0.18, "least_direct_gap_slope_with_log_volume_eV": -0.37, "hydrostatic_bulk_modulus_GPa": 149}, "structure": {"cell": {"a": 5.162, "c": 13.83}, "sites": [["Mg", "3a", 0, 0, 0], ["Mg", "3a", 0, 0, 0.2954], ["Zn", "3a", 0, 0, 0.5401], ["W", "3a", 0, 0, 0.7924], ["O", "9b", 0.0162, 0.2977, 0.8912], ["O", "9b", 0.0361, 0.6914, 0.393]], "relaxed_in": "r²SCAN", "starting_structure": "a calculated one, made by putting other elements into a structure from the Materials Project or the Crystallography Open Database and relaxing it with the learned potential PET-OMat"}, "ground_state": {"method": "r²SCAN", "program": "dft", "energy_above_hull_meV_per_atom": 36, "band_gap_eV": 3.39, "band_gap_with_spin_orbit_eV": 3.32, "magnetic_order": "none"}, "notes_on_the_results": {"notes": ["With 2% less and more volume (steps of 0.02 in ln V), and the shape and atoms relaxed, the pressure changes by +3.14 and −2.84 GPa, which is a bulk modulus of 149 GPa. Each 1% of volume changes a by 0.31% and c by 0.38%.", "The r²SCAN gap changes by +5 meV when squeezed and by −3 meV when stretched, so dE/d ln V is −0.18 eV and dE/dP is 1.2 meV per GPa.", "The least direct gap changes by +7 meV when squeezed and by −8 meV when stretched, so its dE/d ln V is −0.37 eV and its dE/dP is 2.5 meV per GPa.", "A slope of under 1 eV in the volume is within the method's error, so even its sign is unsure."]}, "run_times": {"this_property": ["r²SCAN relaxation in a fixed cell, 5 runs (10 atoms, 7×7×7 k-mesh): from 6 s (1 step) to 18 s (6 steps) on 16 vCPUs (AMD EPYC), summing to 62 s.", "r²SCAN single point with band energies, 3 runs (10 atoms, 98 k-points): from 7 s (bands at 44 k-points) to 9 s (bands at 54 k-points) on 4 vCPUs (AMD EPYC), summing to 25 s.", "Together these used 18 vCPU-minutes."]}}